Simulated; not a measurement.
{"subject": "GaAlAs₂ with Si on 12.5% of the Ga sites (1.4×10²¹ cm⁻³)", "series": ["Dopants on 12.5% of the Ga sites of GaAlAs₂ (1.4×10²¹ cm⁻³)", "Si on Ga in GaAlAs₂"], "host": {"name": "GaAlAs₂", "space_group": "P-4m2", "conventional_vectors_ang": {"a": [0.0, -4.014, 0.0], "b": [4.014, 0.0, 0.0], "c": [0.0, 0.0, 5.669]}, "about": "Its lattice was relaxed beforehand in our DFT code, with r²SCAN. It's an ordered model of an alloy whose real crystals are usually disordered.", "conduction_edge_at": "R", "valence_edge_at": "Γ"}, "cell": {"about": "One neutral dopant in a periodic cell with the undoped lattice, so the dopants form an ordered array, all of them substitutional, with no pairs, clusters or compensating defects. It doesn't show whether so much can be dissolved, or how much of it would be active in a real sample. In particular, one neutral dopant can't form a negative DX centre by taking another's electron.", "formula": "Ga7Al8As16Si", "nearest_dopants_apart_ang": 9.8, "vectors_ang": [[0.0, 8.028, 5.669], [8.028, 0.0, -5.669], [-8.028, 0.0, -5.669]]}, "structure": {"method": "r²SCAN in VASP 6.6.1 (our patched build), on a k-mesh of 3×3×3, through Γ, with our own optimiser. PBEsol first relaxed 6 starts with no symmetry in a cell of 64 atoms: the dopant on its site, with its neighbours moved out or in, with a bond broken in either of two ways, and shaken. r²SCAN then relaxed the lowest few there, each with the symmetry that it nearly had, and the best once more with no symmetry and a bond stretched. The lowest, and up to three others that might be lower at this concentration, were then relaxed in this cell. A form with less symmetry is taken only if it's lower by about 0.03 eV. In r²SCAN, a dopant whose valence differs from the replaced atom's began with a moment, and unless one is given lost it, or was lower without it. A hybrid's own relaxation, which wasn't run, might trap a carrier that this leaves free.", "site": "Ga site, beside 4 As", "point_group": "-42m", "keeps_the_site's_symmetry": true, "dopant's_move_ang": 0.0, "bonds_ang": ["As 2.412", "As 2.412", "As 2.412", "As 2.412"], "the_replaced_atom's_bonds_ang": ["As 2.460", "As 2.460", "As 2.460", "As 2.460"], "atoms_near_the_dopant_ang": ["Si 0.000 0.000 0.000", "As 0.000 1.969 1.393", "As -1.969 0.000 -1.393", "As 1.969 0.000 -1.393", "As 0.000 -1.969 1.393", "Al 2.020 1.987 2.830", "Al -1.987 2.020 -2.830", "Al 1.987 2.020 -2.830", "Al -2.020 1.987 2.830", "Al -1.987 -2.020 -2.830", "Al 1.987 -2.020 -2.830", "Al -2.020 -1.987 2.830", "Al 2.020 -1.987 2.830", "Ga 4.015 0.000 0.024", "Ga -4.015 0.000 0.024", "Ga 0.000 4.015 -0.024", "Ga 0.000 -4.015 -0.024"]}, "lattice_strain": {"method": "r²SCAN in VASP 6.6.1 (our patched build): the doped cell's stress, less the undoped cell's and corrected for the plane waves' cutoff and the forces left on its atoms, over the host's stiffness. This is the strain that would free the cell, to first order, averaged over the dopant's orientations. It includes the free carriers' own effect. The bands below are at the undoped lattice, and the gap's further change is the undoped host's under this strain, in r²SCAN.", "known_error": "Against measured lattices, for 17 dopants in Si, Ge, diamond, GaAs, GaSb and two oxides, the median error in the strain over the dopants' density was 0.25 Å³, or 9%, with every sign right, which passed our check. In those oxides, Nb's in SrTiO₃ was 1% too large, and Sn's in In₂O₃ 37% too small. It has no layered host. ", "mean_linear_strain_percent": -0.038, "by_axis_percent": {"across c": -0.029, "along c": -0.057}, "linear_strain_over_the_dopants'_density_ang3": -0.28, "gap's_further_change_eV": 0.004}, "bands": {"method": "Each method is a self-consistent run in VASP 6.6.1 (our patched build) on the structure above, with a Gaussian smearing of 0.08 eV and no spin–orbit coupling. Our own script unfolds its orbitals by projecting them on the host's Bloch states. A doped cell's band edge is where most of the weight of the host's edge state has gone, so the dopant's own states may lie in the gap beyond it. Where the dopant splits degenerate states, an edge or valley is the mean of those that fold onto one k-point of the cell. Changes are from the same cell with no dopant, and an edge's own shift is against the mean potential at the cores of the host's atoms beyond the dopant's neighbours. A share on an atom is that of the weight within all the atoms' spheres. Carriers count as free where over half of their orbital (or 35%, if that gives a whole number of them) lies on the host's few states nearest the edge, or nearly all on its nearest dozen, and the edge itself holds some. Two filled orbitals that share one such state evenly count as one. The plane waves reach 430 eV, with the PAW files Al_GW, As_GW, Ga_d_GW and Si_GW. The undoped host's Fermi surface for that many carriers comes from fine k-meshes of its primitive cell, in the same method, at 0 K, and gives the rigid bands' values. The unfolded band's shift and slope at 4 pairs of k-points then give the values with the dopant, and those with the same carriers in a uniform background in its place. Those points lie away from the array's Bragg planes, on HSE06's surface for the nearest of 0.5, 1, 2 or 3 carriers in the cell. An ordered array also slows an orbital just by mixing in the host's states that it folds nearby, as a random alloy wouldn't. So the slope is divided by that which the same mixture of up to 14 of the nearest would have in the rigid bands. The Fermi level and the edges keep the array's repulsion between those states, except among nearly level ones, whose mean is taken. The optical mass is ne²/ε₀ωp², with ωp unscreened, so a measured plasma edge lies lower by about √ε∞. It has no enhancement by phonons. None of these functionals has the carriers' dynamical screening, which narrows a real doped crystal's gap, and only the hybrid has part of their exchange. The absorption edge is the lowest vertical transition that the carriers don't block, whether or not it's allowed, with no excitons or band tails. The band that holds no carriers is taken to shift as its edge does. The array folds host states near the conduction edge onto each other, and the dopant's self-consistent potential mixes them. The scattering potential is the root-mean-square matrix element between those that first become nearly level, about 0.00 eV from the edge and 1.11 Å⁻¹ apart, times the cell's volume. Where a second band is nearly level at the same wavevector, the mean includes the element with it too, which may be zero by symmetry. In the Born approximation the rate of scattering between them goes as its square. It isn't a mobility, and says nothing of scattering between other states. It's left out where the dopant mixes them strongly with further levels.", "known_error": "The masses missed our check against measured plasma energies: for 10 pairs of host and dopant, HSE06's median error was 32%, and the meta-GGAs' 19 to 34%. In HSE06, Mo in In₂O₃ got no mass, and counts as a miss. P in Ge was within 1%, Sn in In₂O₃ about 10% too light, C in GaAs 45% too heavy, and Nb in SrTiO₃ 65% too light. Two labs' masses for Al in ZnO themselves differ by a factor of 1.8. The rise of the absorption edge, or of the Fermi level over the valence edge, missed our check: for 10 donors in oxides and GaN, HSE06's was always above the measured one, by a median of 0.24 eV, or 82%, and the meta-GGAs' by 0.23 to 0.29 eV. It had the right order in 39 of the 41 pairs of one lab's samples that differ by over 0.05 eV. The gap's narrowing by carriers missed our check: for Si in β-Ga₂O₃ and Zn in GaAs, HSE06 gave only about 12% of that inferred from measurements, and the meta-GGAs about 5%. In our tests on F in ZnO and Al in Si, a cutoff of 620 eV with finer grids moved the meta-GGAs' change of gap, Fermi level and mass by at most 1%. For Al in 54 atoms of Si, a finer k-mesh moved HSE06's by 3%, 1% and under 1%. The array's shape matters. For 147 dopants in two shapes of cell, scaled to one concentration, r²SCAN's change of gap differed by a median of 0.012 eV (28% of it), and for one in ten by over 0.04 eV, or more than its own size. Between two shapes of cell, for 120 donors and acceptors in r²SCAN, the dopant's effect on the Fermi level differed by a median of 0.006 eV (2% of its depth), and for one in ten by over 0.04 eV (9%). Its effect on the mass differed by under 4% of the mass for nine in ten. ", "HSE06, a screened hybrid": {"k_mesh": "2×2×2, shifted off Γ", "spin": "It was run without spin.", "outcome": "Each dopant gives 1 free electron to the host's conduction band, or 1.4×10²¹ cm⁻³.", "undoped_gap_eV": 1.824, "gap_change_eV": -0.124, "conduction_edge": {"shift_eV": -0.213, "weight_kept_percent": 95, "on_the_dopant_percent": 7.9, "split_between": [{"shift_eV": -0.334, "weight_percent": 46}, {"shift_eV": -0.098, "weight_percent": 49}]}, "valence_edge": {"shift_eV": -0.089, "weight_kept_percent": 97, "on_the_dopant_percent": 0.7}, "next_valleys": [{"band": "conduction", "at": "Γ", "from_the_edge_when_undoped_eV": 0.049, "change_eV": -0.034}, {"band": "conduction", "at": "0.94 of the way from Γ to M", "from_the_edge_when_undoped_eV": 0.254, "change_eV": 0.047}], "free_electrons": {"with_the_dopant": {"fermi_level_above_the_conduction_edge_eV": 0.491, "fermi_level_above_the_valence_edge_eV": 2.191, "absorption_edge's_rise_eV": 0.327, "optical_mass_in_electron_masses": 0.353, "unscreened_plasma_energy_eV": 2.31}, "undoped_in_a_uniform_background": {"gap_change_eV": -0.018, "fermi_level_above_the_conduction_edge_eV": 0.505, "absorption_edge's_rise_eV": 0.446, "optical_mass_in_electron_masses": 0.352, "unscreened_plasma_energy_eV": 2.31}, "undoped_with_rigid_bands": {"fermi_level_above_the_conduction_edge_eV": 0.515, "absorption_edge's_rise_eV": 0.475, "optical_mass_in_electron_masses": 0.354, "optical_mass_by_axis": {"across c": 0.339, "along c": 0.389}, "unscreened_plasma_energy_eV": 2.31, "states_at_the_fermi_level_per_eV_cm3": 7e+21}}, "band_at_the_fermi_surface": {"slope_over_the_undoped_band's": 1.0, "at_each_pair_of_k_points": [1.0, 1.01, 1.0, 1.01], "with_only_the_seven_nearest_put_down_to_the_array": 0.99, "with_the_array's_own_slowing": 0.93, "weight_kept_percent": 88, "on_the_dopant_percent": 11.0, "mostly_in_its_shell": "s", "on_the_replaced_atom_when_undoped_percent": 6.1}, "scattering_potential_for_electrons_eV_ang3": 86.0}, "r²SCAN, a meta-GGA": {"k_mesh": "6×6×6, shifted off Γ", "spin": "It was run without spin.", "outcome": "Each dopant gives 1 free electron to the host's conduction band, or 1.4×10²¹ cm⁻³.", "undoped_gap_eV": 1.448, "gap_change_eV": -0.097, "conduction_edge": {"shift_eV": -0.192, "weight_kept_percent": 96, "on_the_dopant_percent": 7.6, "split_between": [{"shift_eV": -0.293, "weight_percent": 47}, {"shift_eV": -0.096, "weight_percent": 49}]}, "valence_edge": {"shift_eV": -0.095, "weight_kept_percent": 97, "on_the_dopant_percent": 0.7}, "next_valleys": [{"band": "conduction", "at": "Γ", "from_the_edge_when_undoped_eV": 0.074, "change_eV": -0.024}, {"band": "conduction", "at": "0.94 of the way from Γ to M", "from_the_edge_when_undoped_eV": 0.303, "change_eV": 0.045}], "free_electrons": {"with_the_dopant": {"fermi_level_above_the_conduction_edge_eV": 0.532, "fermi_level_above_the_valence_edge_eV": 1.882, "absorption_edge's_rise_eV": 0.371, "optical_mass_in_electron_masses": 0.367, "unscreened_plasma_energy_eV": 2.27}, "undoped_in_a_uniform_background": {"gap_change_eV": -0.006, "fermi_level_above_the_conduction_edge_eV": 0.548, "absorption_edge's_rise_eV": 0.479, "optical_mass_in_electron_masses": 0.364, "unscreened_plasma_energy_eV": 2.28}, "undoped_with_rigid_bands": {"fermi_level_above_the_conduction_edge_eV": 0.552, "absorption_edge's_rise_eV": 0.488, "optical_mass_in_electron_masses": 0.365, "optical_mass_by_axis": {"across c": 0.347, "along c": 0.408}, "unscreened_plasma_energy_eV": 2.27, "states_at_the_fermi_level_per_eV_cm3": 7.2e+21}, "rigid_bands'_change_with_spin_orbit_coupling": {"fermi_level's_depth_eV": -0.001, "optical_mass_percent": 0}}, "band_at_the_fermi_surface": {"slope_over_the_undoped_band's": 1.0, "at_each_pair_of_k_points": [0.99, 1.0, 0.99, 1.0], "with_only_the_seven_nearest_put_down_to_the_array": 0.98, "with_the_array's_own_slowing": 0.93, "weight_kept_percent": 89, "on_the_dopant_percent": 11.0, "mostly_in_its_shell": "s", "on_the_replaced_atom_when_undoped_percent": 6.2}, "scattering_potential_for_electrons_eV_ang3": 72.0}, "TASK, a meta-GGA made for band gaps": {"k_mesh": "6×6×6, shifted off Γ", "spin": "It was run without spin.", "outcome": "Each dopant gives 1 free electron to the host's conduction band, or 1.4×10²¹ cm⁻³.", "undoped_gap_eV": 1.993, "gap_change_eV": -0.116, "conduction_edge": {"shift_eV": -0.212, "weight_kept_percent": 96, "on_the_dopant_percent": 7.6, "split_between": [{"shift_eV": -0.305, "weight_percent": 47}, {"shift_eV": -0.122, "weight_percent": 48}]}, "valence_edge": {"shift_eV": -0.096, "weight_kept_percent": 97, "on_the_dopant_percent": 0.6}, "next_valleys": [{"band": "conduction", "at": "Γ", "from_the_edge_when_undoped_eV": 0.159, "change_eV": -0.034}, {"band": "conduction", "at": "0.94 of the way from Γ to M", "from_the_edge_when_undoped_eV": 0.352, "change_eV": 0.023}], "free_electrons": {"with_the_dopant": {"fermi_level_above_the_conduction_edge_eV": 0.558, "fermi_level_above_the_valence_edge_eV": 2.434, "optical_mass_in_electron_masses": 0.38, "unscreened_plasma_energy_eV": 2.23}, "undoped_in_a_uniform_background": {"gap_change_eV": -0.034, "fermi_level_above_the_conduction_edge_eV": 0.587, "optical_mass_in_electron_masses": 0.376, "unscreened_plasma_energy_eV": 2.24}, "undoped_with_rigid_bands": {"fermi_level_above_the_conduction_edge_eV": 0.586, "optical_mass_in_electron_masses": 0.38, "optical_mass_by_axis": {"across c": 0.363, "along c": 0.421}, "unscreened_plasma_energy_eV": 2.23, "states_at_the_fermi_level_per_eV_cm3": 6.9e+21}}, "band_at_the_fermi_surface": {"slope_over_the_undoped_band's": 1.0, "at_each_pair_of_k_points": [0.99, 1.01, 0.99, 1.0], "with_only_the_seven_nearest_put_down_to_the_array": 0.99, "with_the_array's_own_slowing": 0.93, "weight_kept_percent": 88, "on_the_dopant_percent": 11.0, "mostly_in_its_shell": "s", "on_the_replaced_atom_when_undoped_percent": 6.4}, "scattering_potential_for_electrons_eV_ang3": 67.0}, "LAK, a meta-GGA made for gaps and bonding": {"k_mesh": "6×6×6, shifted off Γ", "spin": "It was run without spin.", "outcome": "Each dopant gives 1 free electron to the host's conduction band, or 1.4×10²¹ cm⁻³.", "undoped_gap_eV": 1.808, "gap_change_eV": -0.11, "conduction_edge": {"shift_eV": -0.204, "weight_kept_percent": 95, "on_the_dopant_percent": 7.8, "split_between": [{"shift_eV": -0.309, "weight_percent": 46}, {"shift_eV": -0.104, "weight_percent": 48}]}, "valence_edge": {"shift_eV": -0.094, "weight_kept_percent": 97, "on_the_dopant_percent": 0.7}, "next_valleys": [{"band": "conduction", "at": "Γ", "from_the_edge_when_undoped_eV": 0.142, "change_eV": -0.042}, {"band": "conduction", "at": "0.94 of the way from Γ to M", "from_the_edge_when_undoped_eV": 0.247, "change_eV": 0.056}], "free_electrons": {"with_the_dopant": {"fermi_level_above_the_conduction_edge_eV": 0.475, "fermi_level_above_the_valence_edge_eV": 2.174, "absorption_edge's_rise_eV": 0.232, "optical_mass_in_electron_masses": 0.386, "unscreened_plasma_energy_eV": 2.21}, "undoped_in_a_uniform_background": {"gap_change_eV": -0.005, "fermi_level_above_the_conduction_edge_eV": 0.496, "absorption_edge's_rise_eV": 0.357, "optical_mass_in_electron_masses": 0.384, "unscreened_plasma_energy_eV": 2.22}, "undoped_with_rigid_bands": {"fermi_level_above_the_conduction_edge_eV": 0.498, "absorption_edge's_rise_eV": 0.364, "optical_mass_in_electron_masses": 0.385, "optical_mass_by_axis": {"across c": 0.368, "along c": 0.423}, "unscreened_plasma_energy_eV": 2.22, "states_at_the_fermi_level_per_eV_cm3": 7.5e+21}}, "band_at_the_fermi_surface": {"slope_over_the_undoped_band's": 1.0, "at_each_pair_of_k_points": [0.99, 1.0, 0.99, 1.0], "with_only_the_seven_nearest_put_down_to_the_array": 0.98, "with_the_array's_own_slowing": 0.92, "weight_kept_percent": 87, "on_the_dopant_percent": 11.0, "mostly_in_its_shell": "s", "on_the_replaced_atom_when_undoped_percent": 6.1}, "scattering_potential_for_electrons_eV_ang3": 75.0}, "agreement": "The methods agree on the number of free carriers. At the undoped lattice the gap narrows in HSE06, r²SCAN, TASK and LAK. Against the rigid bands', the optical mass changes by no more than 8% in HSE06, r²SCAN, TASK and LAK."}, "run_times": ["PBEsol relaxation of a doped cell in VASP, 6 runs (64 atoms): 164 to 445 s each on 8 vCPUs (AMD EPYC).", "r²SCAN relaxation of a doped cell in VASP, 2 runs (64 atoms): 1,558 to 2,850 s each on 32 vCPUs (AMD EPYC).", "r²SCAN relaxation of a doped cell in VASP (32 atoms): 652 s on 16 vCPUs (Intel Xeon).", "r²SCAN bands of the doped cell in VASP (32 atoms): 599 s on 32 vCPUs (AMD EPYC).", "r²SCAN stress of the doped cell in VASP (32 atoms): 905 s on 16 vCPUs (Intel Xeon).", "r²SCAN stress of the undoped cell in VASP (32 atoms): 920 s on 16 vCPUs (AMD EPYC).", "r²SCAN bands of the undoped cell in VASP (32 atoms): 446 s on 32 vCPUs (AMD EPYC).", "r²SCAN bands of the undoped cell with carriers in a uniform background in VASP (32 atoms): 419 s on 32 vCPUs (Intel Xeon).", "TASK bands of the doped cell in VASP (32 atoms): 379 s on 32 vCPUs (AMD EPYC).", "TASK bands of the undoped cell in VASP (32 atoms): 481 s on 32 vCPUs (AMD EPYC).", "TASK bands of the undoped cell with carriers in a uniform background in VASP (32 atoms): 734 s on 32 vCPUs (Intel Xeon).", "LAK bands of the doped cell in VASP (32 atoms): 483 s on 32 vCPUs (Intel Xeon).", "LAK bands of the undoped cell in VASP (32 atoms): 472 s on 32 vCPUs (Intel Xeon).", "LAK bands of the undoped cell with carriers in a uniform background in VASP (32 atoms): 616 s on 32 vCPUs (AMD EPYC).", "HSE06 bands of the doped cell in VASP (32 atoms): 1,097 s on 32 vCPUs (Intel Xeon).", "HSE06 bands of the undoped cell in VASP (32 atoms): 800 s on 32 vCPUs (Intel Xeon).", "HSE06 bands of the undoped cell with carriers in a uniform background in VASP (32 atoms): 1,118 s on 32 vCPUs (AMD EPYC)."]}